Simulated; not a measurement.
{"formula": "ScCo2SiB", "space_group": "I4mm", "property": "electric field gradients and quadrupole couplings", "method": {"name": "r²SCAN", "program": "dft", "known_error": "In our tests on 74 crystals, 83 quadrupole couplings of various elements lay typically 10% from the measured ones, and within 25% four times in five, though small ones can be far off."}, "notes": ["The gradients are for atoms at rest. Vzz is the tensor's principal value of largest size. A coupling is the size of eQVzz/h, for the isotope's tabulated quadrupole moment Q (Stone, IAEA, INDC(NDS)-0833, 2021).", "The remaining notes are on the crystal's structure and ground state.", "r²SCAN puts the magnetic metals Cr, Fe and Co too low in energy beside many of their compounds, so one that has been made can seem unstable, most of all where that element is among its competing phases."], "caution": "Some of these results are doubtful; see the notes after them.", "values": {"sites": {"Sc": {"Vzz_1e21_V_per_m2": -2.28, "asymmetry": 0.0, "isotope": "45Sc", "quadrupole_coupling_size_MHz": 12.1, "highest_NQR_line_MHz": 2.59}, "Co": {"Vzz_1e21_V_per_m2": -0.44, "asymmetry": 0.58, "isotope": "59Co", "quadrupole_coupling_size_MHz": 4.52, "highest_NQR_line_MHz": 0.934}, "Si": {"Vzz_1e21_V_per_m2": 0.73, "asymmetry": 0.0}, "B": {"Vzz_1e21_V_per_m2": 0.47, "asymmetry": 0.0, "Vzz_axis": "along c (towards a neighbouring Si)", "isotope": "11B", "quadrupole_coupling_size_MHz": 0.465, "highest_NQR_line_MHz": 0.233}}}, "structure": {"cell": {"a": 3.616, "c": 8.876}, "sites": [["Sc", "2a", 0, 0, 0], ["Co", "4b", 0, 0.5, 0.2306], ["Si", "2a", 0, 0, 0.3751], ["B", "2a", 0, 0, 0.6207]], "relaxed_in": "r²SCAN", "starting_structure": "a calculated one from the Open Quantum Materials Database"}, "ground_state": {"method": "r²SCAN", "program": "dft", "energy_above_hull_meV_per_atom": 22, "magnetic_order": "none"}, "notes_on_the_results": {"notes": ["By Löwdin's projections, B's p orbital along the axis of Vzz holds 0.90 electrons, and the two across it 0.99 each on average. These counts move charge from anions to cations, so they compare only between sites with like neighbours, and to about 0.03 electron. In our tests an imbalance of under 0.2 electron followed the gradient poorly.", "At Sc, Co and Si, a coarser mesh of k-points may change the gradient by up to a quarter, or by 0.04 × 10²¹ V/m² where it is small."]}, "run_times": {"this_property": ["r²SCAN single point with electric field gradients, 2 runs (5 atoms): 23 s (3,087 k-points) and 44 s (6,912 k-points) on 4 vCPUs (AMD EPYC).", "r²SCAN single point (5 atoms, 1,600 k-points): 17 s on 4 vCPUs (AMD EPYC).", "Together these used 5.6 vCPU-minutes."]}}